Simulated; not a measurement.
{"formula": "HfZrGa", "space_group": "Fmmm", "property": "lattice thermal conductivity", "of": {"temperature_K": 300}, "method": {"name": "the phonons' Boltzmann equation with three-phonon, four-phonon and isotope scattering but none by electrons, and wave-like tunnelling between branches, on forces from r²SCAN", "program": "The DFT code, phono3py 4.13 and FourPhonon 1.3, with our own scripts for the force constants", "known_error": "In our test on six metals, against the lattice's part in published calculations that have the electrons' scattering, three came within 15% and three were about 2 to 4 times too high, and four carbides and nitrides that we checked for their high values were 4 to 9 times too high."}, "notes": ["Hf and Zr are ordered here on sites with like surroundings, over which a real sample may mix them at random. The conductivity is the ordered model's. Scattering by disorder is left out, so the disordered alloy's may be several times lower, above all where it mixes unlike masses.", "The conductivity is a mean over directions, for the perfect lattice as it is at 0 K, whether or not that survives to this temperature.", "The force constants were fitted to the forces in 156 randomly displaced supercells, without the long-range forces of Born charges, which need a gap.", "In r²SCAN the crystal has no gap, or one of under 0.1 eV. Heat that electrons carry, which is most of a good metal's, is left out, and so is their scattering of phonons. In our test, InAs, InSb and black phosphorus, whose calculated gaps are under 0.1 eV, came within 13% of their measured conductivities. Cu, TiC and θ-TaN came within 15% of the lattice's part in published calculations that have that scattering, but W was 4 times as high. Al was about 2 to 3.5 times as high as published even without it.", "The strongest bonds set the cubic forces' share, which says little of a loosely held atom.", "The carriers' medians are weighted by the heat that each mode carries, and that of the free path needn't be the product of the other two. These medians follow whichever modes still carry the heat, so more scattering can raise them.", "Branches are counted from the lowest at each wavevector.", "The phonons' mesh has 2,156 wavevectors, and a listed mode's share of the heat is that of all its equivalent wavevectors together. The modes nearest Γ also stand for the longer waves that the mesh misses, so their shares, and those of the lowest frequencies, depend on the mesh.", "Tunnelling between branches is in the conductivity, and is left out of the shares of the heat and of the medians. Tunnelling isn't calculated again for any figure in grains, with one isotope or without four-phonon scattering.", "The grains' walls are taken to scatter every phonon.", "The heat capacity and the diffusivity too are the vibrations' alone.", "The supercells' electrons are smeared by 0.2 eV, which weakens any anomaly that comes from the Fermi surface.", "Wavevectors q are in the reciprocal axes of the conventional cell.", "The values leave out spin–orbit coupling."], "values": {"conductivity_W_per_m_K": 7.9, "conductivity_by_axis_W_per_m_K": {"a": 8.7, "b": 7.3, "c": 7.7}, "isotopically_pure_conductivity_W_per_m_K": 8.2, "conductivity_in_100_nm_grains_W_per_m_K": 5.3, "lattice_thermal_diffusivity_mm2_per_s": 4.0, "isochoric_heat_capacity_MJ_per_m3_K": 1.99, "heat_carriers": {"median_free_path_nm": 28, "median_speed_km_per_s": 2.2, "median_lifetime_ps": 13, "percent_of_heat_capacity_that_carries_half_the_heat": 2.6}, "frequency_below_which_heat_is_carried_cm-1": {"50%": 66, "90%": 138}, "percent_of_heat_by_frequency_cm-1": {"0 to 20": 7, "20 to 40": 21, "40 to 60": 18, "60 to 80": 18, "80 to 100": 9, "100 to 120": 9, "120 to 140": 9, "140 to 160": 4, "160 to 180": 2, "over 180": 3}, "percent_of_heat_by_branch": {"1": 22, "2": 20, "3": 27, "4": 3, "5": 3, "6": 2, "7 to 18": 22}, "modes_that_carry_the_most_heat": [{"branch": 3, "at": "q = (0, 1/7, 0)", "equivalent_wavevectors": 2, "frequency_cm-1": 22, "speed_km_per_s": 4.3, "lifetime_ps": 220, "percent_of_heat": 3.0}, {"branch": 3, "at": "q = (0, 0, 1/7)", "equivalent_wavevectors": 2, "frequency_cm-1": 23, "speed_km_per_s": 4.4, "lifetime_ps": 170, "percent_of_heat": 2.5}, {"branch": 3, "at": "q = (0, 1/7, 1/7)", "equivalent_wavevectors": 4, "frequency_cm-1": 31, "speed_km_per_s": 4.2, "lifetime_ps": 81, "percent_of_heat": 1.8}, {"branch": 3, "at": "q = (1/11, 0, 0)", "equivalent_wavevectors": 2, "frequency_cm-1": 26, "speed_km_per_s": 4.5, "lifetime_ps": 76, "percent_of_heat": 1.3}, {"branch": 1, "at": "q = (0, 1/7, 1/7)", "equivalent_wavevectors": 4, "frequency_cm-1": 17, "speed_km_per_s": 2.4, "lifetime_ps": 160, "percent_of_heat": 1.2}, {"branch": 3, "at": "q = (1/11, 1/7, 1/7)", "equivalent_wavevectors": 8, "frequency_cm-1": 43, "speed_km_per_s": 4.5, "lifetime_ps": 22, "percent_of_heat": 1.1}, {"branch": 1, "at": "q = (1/11, 0, 1/7)", "equivalent_wavevectors": 4, "frequency_cm-1": 20, "speed_km_per_s": 2.5, "lifetime_ps": 110, "percent_of_heat": 1.0}, {"branch": 1, "at": "q = (1/11, 1/7, 1/7)", "equivalent_wavevectors": 8, "frequency_cm-1": 21, "speed_km_per_s": 2.3, "lifetime_ps": 75, "percent_of_heat": 0.9}], "heat_capacity_weighted_anharmonic_linewidth_percent_of_frequency": 0.67, "cubic_forces_at_classical_thermal_displacements_percent_of_harmonic": 14, "four_phonon_percent_of_heat_carrying_phonons_scattering": 6, "tunnelling_percent_of_conductivity": 1}, "structure": {"cell": {"a": 5.378, "b": 9.338, "c": 9.521}, "sites": [["Hf", "8i", 0, 0, 0.1559], ["Zr", "8h", 0, 0.348, 0], ["Ga", "8f", 0.25, 0.25, 0.25]], "relaxed_in": "r²SCAN", "starting_structure": "a calculated one from the Alexandria database"}, "ground_state": {"method": "r²SCAN", "program": "dft", "energy_above_hull_meV_per_atom": 3, "magnetic_order": "none"}, "notes_on_the_results": {"notes": ["The conductivity would be 7% higher without four-phonon scattering, and 3% lower in the relaxation-time approximation.", "Our own correction for the longest sound waves, which phono3py's mesh samples poorly, gives 8% of the conductivity.", "A separate calculation of its harmonic spectrum, by frozen waves, found no imaginary mode at its own wavevectors."]}, "run_times": {"this_property": ["Drawing of randomly displaced supercells: 1 s on 4 vCPUs (AMD EPYC).", "r²SCAN single point, 136 runs: from 11 s (18 atoms, 48 k-points) to 78 s (30 atoms, 36 k-points) on 16 vCPUs, summing to 69 min.", "r²SCAN single point, 24 runs (18 atoms, 45 k-points): 34 to 89 s each on 4 vCPUs, summing to 22 min.", "phono3py and FourPhonon, phonon Boltzmann transport with three-phonon scattering and randomly sampled four-phonon processes, after a fit of force constants to given forces (6 atoms, 2,156 three-phonon q-points): 7.8 min on 16 vCPUs (AMD EPYC).", "Together these used 22 vCPU-hours."]}}